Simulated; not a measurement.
{"formula": "LaMg3Bi3", "space_group": "R-3", "property": "orbital make-up of the electronic states", "method": {"name": "r²SCAN+rVV10, with Löwdin's projections of the states", "program": "our DFT code", "known_error": "In our tests on 61 crystals, our DFT code and VASP agreed within 0.05 eV on a centre and 1 point on a share nine times in ten, but another choice of orbitals often changes a share by 10 to 60% of itself, and typically moves a centre by 0.1 eV, or by 0.3 for an early metal's d and 0.7 for a metal's p."}, "notes": ["Our DFT code projects the states on free atoms' orbitals, made orthogonal by Löwdin's method, and our own script averages over energy, so counts and shares are approximate.", "A shell's centre is the mean energy of the middle 80% of its filled states, over all its element's atoms, and its marks are the means around their 10% and 90% points. Its count includes its share of the bonds, so a formally empty shell has one too.", "Energies are from the valence-band top, and states are counted down to −12 eV, or −17 for La 5d, Bi 6s and Bi 6p. A shell may have gaps between its marks, so its centre is a mean and needn't be a level. Weight in a distant band can pull a mark far out, and the centre too.", "The shares of the highest filled and the lowest empty state are means over any states that are degenerate with them. Those within 0.3 eV can differ, since a flatter band nearby can outweigh that state.", "The rest of the states lies in shells that aren't named, such as most elements' outer s, or in no orbital, as between the atoms. Most metals' empty p shells aren't projected on, so their neighbours' counts and shares take in part of that weight.", "The d shell of La is wide enough to take in part of the neighbours' states, so its weight in the filled states can be too high.", "The f shell of La is empty in the free atom, so its count is mixed in from other states, and its weight in the filled states depends much on the projection.", "r²SCAN puts the empty f levels of La too low, so their share of the lowest empty states can be too high.", "These states are calculated without spin–orbit coupling, which would split Bi 6p.", "The remaining notes are on the crystal's structure and ground state.", "Without spin–orbit coupling, the gap in r²SCAN+rVV10 of a compound of Pb, Bi or Po can be far wider than the real one, as it is in PbTe and Bi₂Te₃.", "With spin–orbit coupling a gap in r²SCAN+rVV10 is usually too narrow, so it needn't be nearer the real one than the gap without."], "structure": {"cell": {"a": 8.25, "c": 22.95}, "sites": [["La", "6c", 0, 0, 0.1663], ["Mg", "18f", 0.0022, 0.3343, 0.6235], ["Bi", "18f", 0.0014, 0.3319, 0.42]], "relaxed_in": "r²SCAN+rVV10", "starting_structure": "a guess, made by putting other elements into another crystal's structure, and relaxing or resizing it with learned potentials"}, "values": {"filled_shells": {"La 5d": {"electrons_per_atom": 2.0, "centre_eV": null, "lower_mark_eV": null, "upper_mark_eV": -0.9}, "La 4f": {"electrons_per_atom": 0.2, "centre_eV": -1.05, "lower_mark_eV": -3.2, "upper_mark_eV": -0.3}, "Bi 6s": {"electrons_per_atom": 1.8, "centre_eV": -10.48, "lower_mark_eV": -10.8, "upper_mark_eV": -9.1}, "Bi 6p": {"electrons_per_atom": 4.4, "centre_eV": -1.92, "lower_mark_eV": -3.6, "upper_mark_eV": -0.7}}, "shares_within_0.3_eV_of_the_valence_band_top_percent": {"Bi 6p": 83, "La 4f": 8, "La 5d": 4, "the rest": 4}, "shares_within_0.3_eV_of_the_conduction_band_bottom_percent": {"La 5d": 61, "Bi 6p": 10, "La 4f": 5, "Bi 6s": 1, "the rest": 23}, "shares_of_the_highest_filled_state_percent": {"Bi 6p": 81, "La 4f": 13, "Bi 6s": 1, "the rest": 5}, "shares_of_the_lowest_empty_state_percent": {"La 5d": 55, "Bi 6p": 13, "La 4f": 2, "Bi 6s": 1, "the rest": 29}}, "ground_state": {"method": "r²SCAN+rVV10", "program": "our DFT code", "energy_above_hull_meV_per_atom": 0, "magnetic_order": "none"}, "notes_on_the_results": {"notes": ["Part of La 5d lies far down, among the s bands, which pull its lower mark down to −8.0 eV, and can pull its centre too, which comes out at −2.34 eV, so neither is given as a value."]}, "run_times": {"this_property": ["Our DFT code, r²SCAN+rVV10 single point with density of states (14 atoms, 4×4×4 k-mesh, 8×8×8 k-mesh for the density of states): 38 s on 16 vCPUs (AMD EPYC)."]}}